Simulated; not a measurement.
{"formula": "SrMg4Rh2", "space_group": "P4_2/mnm", "property": "electric field gradients and quadrupole couplings", "method": {"name": "r²SCAN", "program": "dft", "known_error": "In our tests on 74 crystals, 83 quadrupole couplings of various elements lay typically 10% from the measured ones, and within 25% four times in five, though small ones can be far off."}, "notes": ["The gradients are for atoms at rest. Vzz is the tensor's principal value of largest size. A coupling is the size of eQVzz/h, for the isotope's tabulated quadrupole moment Q (Stone, IAEA, INDC(NDS)-0833, 2021)."], "caution": "Some of these results are doubtful; see the notes after them.", "structure": {"cell": {"a": 8.254, "c": 4.296}, "sites": [["Sr", "2a", 0, 0, 0], ["Mg", "8i", 0.1667, 0.5873, 0], ["Rh", "4f", 0.2731, 0.2731, 0]], "relaxed_in": "r²SCAN", "starting_structure": "a calculated one from the Alexandria database"}, "values": {"sites": {"Sr": {"Vzz_1e21_V_per_m2": 2.91, "asymmetry": 0.15, "isotope": "87Sr", "quadrupole_coupling_size_MHz": 21.5, "highest_NQR_line_MHz": 3.57}, "Mg": {"Vzz_1e21_V_per_m2": 1.55, "asymmetry": 0.42, "Vzz_axis": "at right angles to c", "isotope": "25Mg", "quadrupole_coupling_size_MHz": 7.47, "highest_NQR_line_MHz": 2.17}, "Rh": {"Vzz_1e21_V_per_m2": -3.33, "asymmetry": 0.2}}}, "ground_state": {"method": "r²SCAN", "program": "dft", "energy_above_hull_meV_per_atom": 56, "magnetic_order": "none"}, "notes_on_the_results": {"notes": ["At Sr and Rh, a coarser mesh of k-points may change the gradient by up to a quarter, or by 0.04 × 10²¹ V/m² where it is small."]}, "run_times": {"this_property": ["r²SCAN single point with electric field gradients (14 atoms, 648 k-points): 11 s on 16 vCPUs (AMD EPYC).", "r²SCAN single point with electric field gradients (14 atoms, 300 k-points): 19 s on 4 vCPUs (AMD EPYC).", "Together these used 4.2 vCPU-minutes."]}}